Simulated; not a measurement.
{"formula": "Ca2Ag3ZnSn4", "space_group": "P-4m2", "property": "Bader charges", "method": {"name": "r²SCAN, with Bader's analysis of the density", "program": "our DFT code", "known_error": "In our tests on over 100 crystals, our DFT code's and VASP's mean charges of an element differed by 0.01 e in the median, and by about 0.3 e at most, in perchlorates, where our DFT code's match a calculation with all the electrons."}, "notes": ["Sites are numbered by element in the order of the structure's list, and are given only where an element's atoms differ by 0.05 e or more.", "A Bader charge is not an oxidation state: in a salt it's usually smaller, and in an alloy it also counts how the atoms share the space.", "Our own script averages the atoms' charges, and gives any maximum of the density on a bond between two like atoms of a non-metal or metalloid to those atoms.", "Electrons between the atoms, as in an electride, count as an atom's unless the density has a maximum there.", "The values leave out spin–orbit coupling.", "The remaining notes are on the crystal's structure and ground state.", "r²SCAN puts grey tin, the reference for Sn, about 0.1 eV per atom too far below white tin, the metal (against the real difference in Mehl et al., arXiv:2010.07168). So a metal's formation energy can be about 0.1 eV too high for each Sn atom, as our fit to measured intermetallics also finds, with a wide scatter. That changes its energy above the hull only where elemental Sn is a competing phase."], "structure": {"cell": {"a": 4.402, "c": 12.343}, "sites": [["Ca", "2g", 0, 0.5, 0.2374], ["Ag", "1a", 0, 0, 0], ["Ag", "2g", 0, 0.5, 0.649], ["Zn", "1b", 0.5, 0.5, 0], ["Sn", "1c", 0.5, 0.5, 0.5], ["Sn", "1d", 0, 0, 0.5], ["Sn", "2g", 0, 0.5, 0.8652]], "relaxed_in": "r²SCAN", "starting_structure": "a calculated one from the Alexandria database"}, "values": {"mean_charges_e": {"Ca": 1.44, "Ag": -0.58, "Zn": 0.05, "Sn": -0.29}, "charges_of_unlike_sites_e": {"Ag1": -0.43, "Ag2": -0.66, "Sn1": -0.05, "Sn2": -0.05, "Sn3": -0.54}, "mean_basin_volumes_Å3": {"Ca": 15.9, "Ag": 25.1, "Zn": 18.3, "Sn": 28.5}}, "ground_state": {"method": "r²SCAN", "program": "our DFT code", "energy_above_hull_meV_per_atom": 43, "magnetic_order": "none"}, "run_times": {"this_property": ["Our DFT code, r²SCAN single point with Bader charges (10 atoms, 384 k-points): 48 s on 4 vCPUs (AMD EPYC)."]}}